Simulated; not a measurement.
{"formula": "MoPd14Cu", "space_group": "P4/mmm", "property": "orbital make-up of the electronic states", "method": {"name": "r²SCAN, with Löwdin's projections of the states", "program": "our DFT code", "known_error": "In our tests on 61 crystals, our DFT code and VASP agreed within 0.05 eV on a centre and 1 point on a share nine times in ten, but another choice of orbitals often changes a share by 10 to 60% of itself, and typically moves a centre by 0.1 eV, or by 0.3 for an early metal's d and 0.7 for a metal's p."}, "notes": ["Our DFT code projects the states on free atoms' orbitals, made orthogonal by Löwdin's method, and our own script averages over energy, so counts and shares are approximate.", "A shell's centre is the mean energy of the middle 80% of its filled states, over all its element's atoms, and its marks are the means around their 10% and 90% points. Its count includes its share of the bonds, so a formally empty shell has one too.", "Energies are from the Fermi level, and states are counted down to −12 eV, or −17 for Mo 4d. A shell may have gaps between its marks, so its centre is a mean and needn't be a level. Weight in a distant band can pull a mark far out, and the centre too.", "Densities of states are of both spins, and are converged to about 5%, except beside narrow peaks and in dips. Those at the Fermi level are averaged over about 0.1 eV, so beside a steep edge they take in its tail.", "The rest of the states lies in shells that aren't named, such as most elements' outer s, or in no orbital, as between the atoms. Most metals' empty p shells aren't projected on, so their neighbours' counts and shares take in part of that weight."], "values": {"filled_shells": {"Mo 4d": {"electrons_per_atom": 4.9, "centre_eV": -3.31, "lower_mark_eV": -5.3, "upper_mark_eV": -0.7}, "Pd 4d": {"electrons_per_atom": 9.3, "centre_eV": -2.73, "lower_mark_eV": -4.8, "upper_mark_eV": -0.6}, "Cu 3d": {"electrons_per_atom": 9.8, "centre_eV": -2.08, "lower_mark_eV": -3.7, "upper_mark_eV": -0.9}}, "states_at_the_fermi_level_per_eV_per_atom": 0.96, "mean_states_per_eV_per_atom_in_ranges_from_the_fermi_level": {"−1.5 to 0 eV": 1.61, "−0.3 to 0 eV": 1.3, "0 to 0.3 eV": 0.97, "0 to 1.5 eV": 0.57}, "shares_at_the_fermi_level_percent": {"Pd 4d": 78, "Mo 4d": 10, "Cu 3d": 2, "the rest": 10}, "states_at_the_fermi_level_per_eV_per_atom_of_its_element": {"Mo 4d": 1.59, "Pd 4d": 0.86, "Cu 3d": 0.24}}, "structure": {"cell": {"a": 5.531, "c": 7.7}, "sites": [["Mo", "1a", 0, 0, 0], ["Pd", "1b", 0, 0, 0.5], ["Pd", "1d", 0.5, 0.5, 0.5], ["Pd", "2e", 0, 0.5, 0.5], ["Pd", "2f", 0, 0.5, 0], ["Pd", "8r", 0.2487, 0.2487, 0.2413], ["Cu", "1c", 0.5, 0.5, 0]], "relaxed_in": "r²SCAN", "starting_structure": "a calculated one from the Alexandria database"}, "ground_state": {"method": "r²SCAN", "program": "our DFT code", "energy_above_hull_meV_per_atom": 17, "magnetic_order": "none"}, "notes_on_the_results": {"notes": ["Within 1.5 eV of the Fermi level the density of states, per eV and atom and averaged over about 0.1 eV, is highest (1.89) at −1.45 eV. Within 1.5 eV of the Fermi level it is lowest (0.26) at the upper end of that range."]}, "run_times": {"this_property": ["Our DFT code, r²SCAN single point with density of states (16 atoms, 245 k-points, 1,296-point k-mesh for the density of states): 65 s on 16 vCPUs (Intel Xeon)."]}}